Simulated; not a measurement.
{"formula": "Nd2BC", "space_group": "C2/m", "property": "pair of antisites", "of": {"defect": "B and Nd on each other's sites", "ends_as": "another defect, in which an exchanged atom lies far from the site that it was given", "charge": 0}, "method": {"name": "r²SCAN+rVV10 supercell, relaxed in a fixed cell", "program": "our DFT code", "known_error": "It wasn't checked against measurement; in our tests larger cells changed it by up to 0.52 eV, and may change it by more where the two atoms aren't neighbours or leave their sites."}, "notes": ["Two nearby atoms of unlike elements, from among B and Nd, were exchanged in a supercell of 48 atoms that repeats every 9.5 Å, and all atoms were relaxed in the fixed cell.", "An element's sites are numbered in the order in which the structure lists them.", "The remaining notes are on the crystal's structure and ground state.", "Nd is calculated as trivalent, with its 4f electrons held in the core, so their moment and levels are left out. Its PAW file is pslibrary's, regenerated with an added f projector that was set by agreement with VASP."], "caution": "Some of these results are doubtful; see the notes after them.", "values": {"energy_to_exchange_two_nearby_atoms_eV": 5.53}, "structure": {"cell": {"a": 13.218, "b": 3.661, "c": 9.526, "beta": 131.16}, "sites": [["Nd", "4i", 0.0598, 0, 0.3595], ["Nd", "4i", 0.2931, 0, 0.8809], ["B", "4i", 0.4249, 0, 0.3922], ["C", "4i", 0.3735, 0, 0.1978]], "relaxed_in": "r²SCAN+rVV10", "starting_structure": "a calculated one from the Materials Project"}, "ground_state": {"method": "r²SCAN+rVV10", "program": "our DFT code", "energy_above_hull_meV_per_atom": 0, "magnetic_order_without_4f_moments": "none"}, "notes_on_the_results": {"notes": ["The cheapest pair that stays exchanged is B–Nd1 (2.71 Å), whose exchange takes 5.53 eV.", "The exchanged Nd ends 1.2 Å and the exchanged B ends 1.8 Å from the site that it was given, so the energy is that of what the swap turns into, and not of a plain pair of antisites. The distances that shorten by 0.4 Å or more, to under 3.6 Å, are 1 Nd–Nd from 3.93 to 3.37 Å, 1 Nd–Nd from 4.27 to 3.54 Å, 1 B–Nd from 3.66 to 2.62 Å, 2 B–C from 2.61 to 1.53 Å, 1 B–Nd from 3.60 to 2.73 Å, 3 B–Nd from 3.96 to 2.78 Å and 3 more, which may include new bonds. In all, 2 B, 3 Nd and 1 C move by 0.6 to 1.8 Å.", "A learned potential (PET-OMat) gave DFT its first guesses, and found no other low minimum by pushing the atoms around this pair, leaving aside any in which it goes back. Also relaxed: B–Nd2 (3.95 Å) from a pushed guess, 0.35 eV higher; B–Nd2 (3.95 Å) from its first guess, 0.67 eV higher; B–Nd2 (4.35 Å), 0.79 eV higher. Part of that comparison is only on the relaxation's coarser k-points. B–Nd2 (2.92 Å) and B–Nd1 (2.89 Å) don't count, since on relaxing one of the two atoms goes back to its own site. But the exchange of B–Nd2 (2.92 Å) then leaves another defect, with an atom of B 2.9 Å from the nearest B site. That takes only about 3.3 eV, on the relaxation's k-points and with no further check, so the crystal may disorder more easily than its swap suggests."]}, "run_times": {"this_property": ["The learned potential PET-OMat, relaxations of a supercell with an antisite pair, 2 runs (48 atoms): 88 s (2 defect positions) and 1.9 min (3 defect positions) on 16 vCPUs (AMD EPYC).", "Our DFT code, r²SCAN+rVV10 relaxation in a fixed cell, 8 runs (48 atoms, 16 k-points): from 35 s (5 steps) to 1.9 min (21 steps) on 16 vCPUs (AMD EPYC), summing to 8.1 min.", "Our DFT code, r²SCAN+rVV10 single point, 3 runs: from 31 s (8 atoms, 864 k-points) to 4.0 min (48 atoms, 144 k-points) on 16 vCPUs (AMD EPYC), summing to 8.0 min.", "Our DFT code, r²SCAN+rVV10 single point (8 atoms, 96 k-points): 21 s on 4 vCPUs (AMD EPYC).", "Together these used 5.2 vCPU-hours.", "Its runs, timed or not, include those on the perfect crystal."]}}